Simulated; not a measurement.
{"formula": "AgZnInSe3", "space_group": "Cm", "property": "Seebeck coefficient against doping and temperature", "of": {"carriers": "electrons"}, "method": {"name": "Boltzmann equation at a constant relaxation time, on r²SCAN's bands with spin–orbit coupling and without rVV10", "program": "The DFT code and BoltzTraP2 26.3.1", "known_error": "In our tests on 18 doped crystals with gaps under 1 eV in r²SCAN, it missed 76 measured coefficients by 24 μV/K in the median, and nine in ten by under 100."}, "notes": ["BoltzTraP2 interpolated the bands from 482 k-points that symmetry leaves distinct, and misses further points near the edges by about 1 meV.", "The undoped values hang on the gap, and the coefficient above all on the assumption that electrons and holes have the same relaxation time. At 300 K they hold only for a perfect crystal, since a real one's defects can outnumber so few carriers.", "Each mass is that of one parabolic band with as many electrons and the same conductivity or Seebeck coefficient. Those are of the electrons alone, and count the undoped crystal's own among them.", "The values without an axis are for grains of all orientations side by side. In so low a symmetry the axes are the conductivity's principal ones, which are found anew at each doping and temperature.", "While one sign of carrier conducts, the coefficient depends on how the relaxation time changes with energy, and not on its length. The second set of values has scattering in proportion to the density of states, which in doped crystals missed measurements by more, nearly always falling short, and sometimes had the wrong sign.", "The highest power factor is sought among the dopings of 10¹⁷ to 10²¹ per cm³ that give the coefficient the carriers' own sign, and leave the Fermi level within 0.5 eV of the gap.", "Doping only moves the Fermi level in the static crystal's bands, which is crude at 10²¹ per cm³. Phonon drag and polarons are left out, and whether the crystal can be so doped or so heated isn't calculated.", "The remaining notes are on the crystal's structure and ground state.", "r²SCAN+rVV10 puts Cu's and Ag's filled d levels too high, so such a compound's gap is typically 0.6 to 1.1 eV too narrow, and can close."], "caution": "Some of these results are doubtful; see the notes after them.", "structure": {"cell": {"a": 13.861, "b": 4.132, "c": 5.985, "beta": 115.6}, "sites": [["Ag", "2a", 0, 0, 0], ["Zn", "2a", 0.3405, 0, 0.3465], ["In", "2a", 0.6696, 0, 0.6629], ["Se", "2a", 0.1792, 0, 0.9424], ["Se", "2a", 0.496, 0, 0.2661], ["Se", "2a", 0.8344, 0, 0.5642]], "relaxed_in": "r²SCAN+rVV10", "starting_structure": "a calculated one, made by putting other elements into a structure from the Materials Project or the Crystallography Open Database and relaxing it with the learned potential PET-OMat"}, "values": {"net_doping_per_cm3": [1e+18, 1e+19, 1e+20, 1e+21], "seebeck_coefficient_microvolt_per_K": {"300 K": [-189, -63, null, null], "600 K": [-254, -120, null, null], "900 K": [-166, -158, -63, null]}, "seebeck_coefficient_with_scattering_by_density_of_states_microvolt_per_K": {"300 K": [-134, -25, null, null], "600 K": [-206, -61, null, null], "900 K": [-177, -94, -5, null]}, "seebeck_coefficient_by_axis_microvolt_per_K": {"best conducting": {"300 K": [-186, -61, null, null], "600 K": [-227, -117, null, null], "900 K": [-73, -147, -64, null]}, "second": {"300 K": [-191, -64, null, null], "600 K": [-270, -122, null, null], "900 K": [-226, -165, -64, null]}, "third": {"300 K": [-190, -64, null, null], "600 K": [-270, -121, null, null], "900 K": [-241, -165, -61, null]}}, "conductivity_over_relaxation_time_1e18_per_ohm_m_s": {"300 K": [0.29, 2.3, null, null], "600 K": [0.28, 2.1, null, null], "900 K": [0.72, 2.0, 12, null]}, "conductivity_over_relaxation_time_by_axis_1e18_per_ohm_m_s": {"best conducting": {"300 K": [0.33, 2.5, null, null], "600 K": [0.33, 2.3, null, null], "900 K": [0.91, 2.2, 13, null]}, "second": {"300 K": [0.27, 2.2, null, null], "600 K": [0.27, 2.1, null, null], "900 K": [0.66, 2.0, 12, null]}, "third": {"300 K": [0.25, 2.1, null, null], "600 K": [0.25, 1.9, null, null], "900 K": [0.6, 1.8, 11, null]}}, "undoped_seebeck_coefficient_microvolt_per_K": {"300 K": -447, "600 K": -215, "900 K": -146}, "undoped_seebeck_coefficient_with_scattering_by_density_of_states_microvolt_per_K": {"300 K": -614, "600 K": -290, "900 K": -190}, "undoped_seebeck_coefficient_by_axis_microvolt_per_K": {"best conducting": {"300 K": -235, "600 K": -77, "900 K": -29}, "second": {"300 K": -593, "600 K": -306, "900 K": -224}, "third": {"300 K": -651, "600 K": -343, "900 K": -254}}, "undoped_conductivity_over_relaxation_time_1e18_per_ohm_m_s": {"300 K": 0.001, "600 K": 0.11, "900 K": 0.64}, "undoped_conductivity_over_relaxation_time_by_axis_1e18_per_ohm_m_s": {"best conducting": {"300 K": 0.0014, "600 K": 0.15, "900 K": 0.84}, "second": {"300 K": 0.00086, "600 K": 0.1, "900 K": 0.56}, "third": {"300 K": 0.00079, "600 K": 0.092, "900 K": 0.51}}, "undoped_carriers_of_each_sign_per_cm3": {"300 K": 2900000000000000.0, "600 K": 3.9e+17, "900 K": 2.6e+18}, "fermi_level_above_the_conduction_band_bottom_eV": {"300 K": [0.02, 0.16, null, null], "600 K": [-0.02, 0.14, null, null], "900 K": [-0.01, 0.11, 0.5, null]}, "conductivity_mass_in_electron_masses": {"300 K": [0.098, 0.12, null, null], "600 K": [0.11, 0.13, null, null], "900 K": [0.13, 0.15, 0.23, null]}, "seebeck_mass_in_electron_masses": {"300 K": [0.087, 0.1, null, null], "600 K": [0.095, 0.1, null, null], "900 K": [0.11, 0.11, 0.15, null]}, "highest_power_factor_over_relaxation_time_1e10_W_per_m_K2_s": {"300 K": 1.1, "600 K": 3.0, "900 K": 5.5}, "doping_at_that_power_factor_per_cm3": {"300 K": 2e+18, "600 K": 9e+18, "900 K": 2e+19}, "seebeck_coefficient_at_that_power_factor_microvolt_per_K": {"300 K": -134, "600 K": -128, "900 K": -118}, "gap_of_these_bands_eV": 0.41}, "ground_state": {"method": "r²SCAN+rVV10", "program": "dft", "energy_above_hull_meV_per_atom": 18, "magnetic_order": "none"}, "notes_on_the_results": {"notes": ["The undoped crystal's own electrons and holes change the coefficient by 10 μV/K or more up to 10¹⁸ per cm³ at 600 K and up to 10¹⁸ at 900 K, and the second set's often at heavier doping and lower temperature too. Those values hang on the gap, and on giving electrons and holes the same relaxation time. r²SCAN usually makes a gap too narrow. HSE06 gives these bands a gap of 0.93 eV.", "The bands have a gap of 0.41 eV, against a gap of 0.41 eV without spin–orbit coupling.", "Within 0.3 eV of their bottom, the conduction bands have minima at Γ (one valley).", "A null Seebeck coefficient at one doping is where the Fermi level would lie over 0.5 eV beyond the gap, which wasn't calculated."]}, "run_times": {"this_property": ["r²SCAN single point, 2 runs (6 atoms): 14 s (64 k-points) and 22 s (243 k-points) on 4 vCPUs (AMD EPYC).", "r²SCAN single point with band energies (6 atoms, 144 k-points, bands at 283 k-points): 15 s on 16 vCPUs (AMD EPYC).", "r²SCAN single point with band energies (6 atoms, 144 k-points, bands at 10 k-points): 14 s on 4 vCPUs (AMD EPYC).", "r²SCAN+SOC single point with band energies, 4 runs (6 atoms, 135 k-points): from 18 s (bands at 47 k-points) to 49 s (bands at 248 k-points) on 16 vCPUs (AMD EPYC), summing to 2.1 min.", "BoltzTraP2, band interpolation and Boltzmann transport (6 atoms, 8 bands, 482 irreducible k-points): 24 s on 4 vCPUs (Intel Xeon).", "BoltzTraP2, band interpolation and search for valleys (6 atoms, 8 bands, 482 irreducible k-points): 26 s on 4 vCPUs (Intel Xeon).", "Together these used 44 vCPU-minutes."]}}